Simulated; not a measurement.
{"formula": "Sr9Sn3O2", "space_group": "P-3m1", "property": "band gap under pressure", "method": {"name": "r²SCAN, from cells of slightly less and more volume with the shape and atoms relaxed, at 0 K", "program": "dft", "known_error": "In our tests of r²SCAN on nine mostly stiff crystals without moments, the gap's dE/d ln V was on average 1.0 eV from the measured one and its dE/dP 7 meV per GPa, though a soft crystal's error per GPa can be many times that."}, "notes": ["The slopes leave out spin–orbit coupling, which can change them."], "caution": "The crystal's structure or ground state is in some doubt; see the notes after the results.", "structure": {"cell": {"a": 7.385, "c": 9.053}, "sites": [["Sr", "3e", 0.5, 0, 0], ["Sr", "6i", 0.1709, 0.8291, 0.327], ["Sn", "1a", 0, 0, 0], ["Sn", "2d", "1/3", "2/3", 0.6682], ["O", "2d", "1/3", "2/3", 0.1629]], "relaxed_in": "r²SCAN", "starting_structure": "a calculated one from the Alexandria database"}, "values": {"gap_slope_with_pressure_meV_per_GPa": -36.5, "gap_slope_with_log_volume_eV": 1.4, "least_direct_gap_slope_with_log_volume_eV": 1.7, "hydrostatic_bulk_modulus_GPa": 38.4}, "ground_state": {"method": "r²SCAN", "program": "dft", "energy_above_hull_meV_per_atom": 49, "band_gap_eV": 0.16, "band_gap_with_spin_orbit_eV": 0.11, "magnetic_order": "none"}, "notes_on_the_results": {"notes": ["With 1% less and more volume (steps of 0.01 in ln V), and the shape and atoms relaxed, the pressure changes by +0.39 and −0.38 GPa, which is a bulk modulus of 38.4 GPa. Each 1% of volume changes a by 0.33% and c by 0.33%.", "The r²SCAN gap changes by −14 meV when squeezed and by +14 meV when stretched, so dE/d ln V is 1.40 eV and dE/dP is −36.5 meV per GPa.", "The least direct gap changes by −17 meV when squeezed and by +17 meV when stretched, so its dE/d ln V is 1.70 eV and its dE/dP is −44.2 meV per GPa.", "The remaining notes are on the crystal's structure and ground state.", "In r²SCAN, a gap as narrow as this crystal's is often half the real one, or less."]}, "run_times": {"this_property": ["r²SCAN relaxation in a fixed cell, 5 runs (14 atoms, 100 k-points): from 8 s (2 steps) to 13 s (1 step) on 16 vCPUs (AMD EPYC), summing to 55 s.", "r²SCAN single point with band energies, 3 runs (14 atoms, 72 k-points, bands at 40 k-points): 10 to 11 s each on 16 vCPUs (AMD EPYC), summing to 31 s.", "Together these used 23 vCPU-minutes."]}}